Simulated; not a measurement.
{"formula": "EuYPd2", "space_group": "Amm2", "property": "orbital make-up of the electronic states", "method": {"name": "r²SCAN, with Löwdin's projections of the states", "program": "our DFT code", "known_error": "In our tests on 61 crystals, our DFT code and VASP agreed within 0.05 eV on a centre and 1 point on a share nine times in ten, but another choice of orbitals often changes a share by 10 to 60% of itself, and typically moves a centre by 0.1 eV, or by 0.3 for an early metal's d and 0.7 for a metal's p."}, "notes": ["Our DFT code projects the states on free atoms' orbitals, made orthogonal by Löwdin's method, and our own script averages over energy, so counts and shares are approximate.", "A shell's centre is the mean energy of the middle 80% of its filled states, over all its element's atoms, and its marks are the means around their 10% and 90% points. Its count includes its share of the bonds, so a formally empty shell has one too.", "Energies are from the Fermi level, and states are counted down to −12 eV, or −17 for Eu 5d and Y 4d. A shell may have gaps between its marks, so its centre is a mean and needn't be a level. Weight in a distant band can pull a mark far out, and the centre too.", "Densities of states are of both spins, and are converged to about 5%, except beside narrow peaks and in dips. Those at the Fermi level are averaged over about 0.1 eV, so beside a steep edge they take in its tail.", "The rest of the states lies in shells that aren't named, such as most elements' outer s, or in no orbital, as between the atoms. Most metals' empty p shells aren't projected on, so their neighbours' counts and shares take in part of that weight.", "The d shells of Eu and Y are wide enough to take in part of the neighbours' states, so their weight in the filled states and at the Fermi level can be too high.", "These states are calculated without spin–orbit coupling, which would split Eu 4f.", "The remaining notes are on the crystal's structure and ground state.", "r²SCAN puts Eu's filled 4f levels too high, which narrows the gap of a compound of divalent Eu or closes it, and its volume can be 5% too small. It also binds trivalent Eu too weakly, by about 0.6 eV for each Eu atom beyond its usual error, in our test against measurement.", "r²SCAN can choose the wrong magnetic order in a metal."], "caution": "The crystal's structure or ground state is in some doubt; see the notes after the results.", "values": {"filled_shells": {"Eu 5d": {"electrons_per_atom": 1.7, "centre_eV": -2.36, "lower_mark_eV": -4.1, "upper_mark_eV": -0.4}, "Eu 4f": {"electrons_per_atom": 6.8, "centre_eV": -0.35, "lower_mark_eV": -0.5, "upper_mark_eV": -0.3}, "Y 4d": {"electrons_per_atom": 1.7, "centre_eV": -2.26, "lower_mark_eV": -4.1, "upper_mark_eV": -0.3}, "Pd 4d": {"electrons_per_atom": 9.3, "centre_eV": -3.24, "lower_mark_eV": -4.1, "upper_mark_eV": -2.3}}, "states_at_the_fermi_level_per_eV_per_atom": 0.68, "mean_states_per_eV_per_atom_in_ranges_from_the_fermi_level": {"−1.5 to 0 eV": 1.51, "−0.3 to 0 eV": 1.79, "0 to 0.3 eV": 0.77, "0 to 1.5 eV": 0.82}, "shares_at_the_fermi_level_percent": {"Y 4d": 27, "Eu 4f": 25, "Eu 5d": 20, "Pd 4d": 7, "the rest": 21}, "states_at_the_fermi_level_per_eV_per_atom_of_its_element": {"Eu 5d": 0.55, "Eu 4f": 0.7, "Y 4d": 0.73, "Pd 4d": 0.1}}, "structure": {"cell": {"a": 4.441, "b": 3.876, "c": 10.91}, "sites": [["Eu", "2a", 0, 0, 0], ["Y", "2b", 0.5, 0, 0.276], ["Pd", "2a", 0, 0, 0.7254], ["Pd", "2b", 0.5, 0, 0.5607]], "relaxed_in": "r²SCAN", "starting_structure": "a calculated one from the Open Quantum Materials Database"}, "ground_state": {"method": "r²SCAN", "program": "our DFT code", "energy_above_hull_meV_per_atom": 26, "magnetic_order": "antiferromagnetic", "kind_of_order_is_decided_in_this_method": false}, "notes_on_the_results": {"notes": ["Within 1.5 eV of the Fermi level the density of states, per eV and atom and averaged over about 0.1 eV, is highest (7.07) at −0.35 eV. It stays above half of that from −0.47 to −0.23 eV. Within 1.5 eV of the Fermi level it is lowest (0.12) at −0.95 eV.", "The remaining notes are on the crystal's structure and ground state.", "Another structure of this formula, one from Alexandria in space group P4/mmm, lies 8 meV per atom below the crystal.", "The magnetic order is undecided, since the lowest states are too close to rank with confidence."]}, "run_times": {"this_property": ["Our DFT code, r²SCAN single point with density of states (8 atoms, 10×10×10 k-mesh, 18×18×18 k-mesh for the density of states, spin-polarised): 9.6 min on 16 vCPUs (Intel Xeon)."]}}